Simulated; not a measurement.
{"formula": "RaF2", "space_group": "Fm-3m", "property": "elastic stiffness", "method": {"name": "r²SCAN, from the stresses under strains of about 1% with the atoms relaxed, at 0 K", "program": "dft", "known_error": "In our tests of r²SCAN on semiconductors and insulators without moments, the bulk modulus was typically 6% from the measured one (167 crystals), and the shear modulus 4%, mostly too high (57)."}, "notes": ["The constants are the independent ones, in Voigt's notation.", "The first three moduli are a polycrystal's, as Hill's means of Reuss's and Voigt's bounds, and they give the sound speeds and the Debye temperature. The hydrostatic bulk modulus is a single crystal's, in the limit of zero pressure. The minimum conductivity is Cahill's estimate of what vibrations alone would carry in the same solid fully disordered, at high temperature, and isn't the crystal's.", "An elastically stable crystal can still have unstable vibrations.", "The values leave out spin–orbit coupling.", "The remaining notes are on the crystal's structure and ground state.", "Nearly all the compounds of Ra from which the hull is built are copies of like elements' compounds, so a missing competing phase is likelier than usual.", "The gap of a halide in r²SCAN is typically 25 to 35% too narrow, by our tests.", "With spin–orbit coupling a gap in r²SCAN is usually too narrow, so it needn't be nearer the real one than the gap without."], "values": {"bulk_modulus_GPa": 55.5, "shear_modulus_GPa": 22.2, "young_modulus_GPa": 58.7, "poisson_ratio": 0.32, "elastically_stable": true, "elastic_constants_GPa": {"C11": 82.5, "C12": 42.0, "C44": 23.6}, "density_g_per_cm3": 6.72, "hydrostatic_bulk_modulus_GPa": 55.5, "bulk_modulus_bounds_GPa": [55.5, 55.5], "shear_modulus_bounds_GPa": [22.1, 22.3], "universal_anisotropy_index": 0.04, "bulk_over_shear_modulus": 2.5, "young_moduli_along_x_y_z_GPa": [54.2, 54.2, 54.2], "linear_compressibilities_along_x_y_z_per_TPa": [6.01, 6.01, 6.01], "longitudinal_sound_speed_km_per_s": 3.56, "transverse_sound_speed_km_per_s": 1.82, "mean_sound_speed_km_per_s": 2.04, "debye_temperature_K": 217, "minimum_lattice_thermal_conductivity_W_per_m_K": 0.51}, "measured": ["Measured: density 6.7 g/cm³ (cubic, 298 K)."], "structure": {"cell": {"a": 6.391}, "sites": [["Ra", "4a", 0, 0, 0], ["F", "8c", 0.25, 0.25, 0.25]], "relaxed_in": "r²SCAN", "starting_structure": "a measured one from the Crystallography Open Database"}, "ground_state": {"method": "r²SCAN", "program": "dft", "energy_above_hull_meV_per_atom": 0, "magnetic_order": "none"}, "run_times": {"this_property": ["r²SCAN relaxation in a fixed cell for the elastic constants, 2 runs (3 atoms, 7×7×7 k-mesh, 3 steps): 11 s each on 4 vCPUs (AMD EPYC)."]}}